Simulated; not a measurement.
{"formula": "Y2MgCo5B2", "space_group": "P4/mbm", "property": "relaxed structure and formation energy", "method": {"name": "r²SCAN", "program": "dft", "known_error": "On magnetic metals in our tests, it missed measured formation enthalpies by 0.08 eV per atom and volumes by 2% on average. Its competing phases and elements may have used any of our builds. Put on one zero, their energies agreed within 0.13 meV per atom in nine of ten, but about one magnetic run in fifty ended in another state."}, "notes": ["The hull is built from a list of measured and predicted phases of these elements, in the same method. Most of those were relaxed by a learned potential and then loosely by DFT, which in a few left the potential's cell as it was.", "In our tests the cohesive energies of 22 transition metals missed by 0.4 eV per atom on average, and a compound carries its elements' errors in proportion.", "The states at the Fermi level are averaged over about 0.1 eV.", "A label such as Co1 counts that element's sites, in the structure's order.", "Our list of phases has no other structure of this formula, so none was compared.", "r²SCAN puts the magnetic metals Cr, Fe and Co too low in energy beside many of their compounds, so one that has been made can seem unstable, most of all where that element is among its competing phases. In our tests, the formation energies of CoSb, Co₂P, Zr₂Co, HfCo₂, FeGe, FeSi and Cr₃Si lay about 0.1 to 0.2 eV per atom above measured ones, but those of Pt's alloys with Cr or Fe (CrPt₃, FePt, FePt₃ and Fe₃Pt) lay about as far below.", "r²SCAN can give a metal moments that are too large, or that the real one lacks, and can choose the wrong order."], "caution": "Some of these results are doubtful; see the notes after them.", "structure": {"cell": {"a": 9.218, "c": 3.035}, "sites": [["Y", "4g", 0.1781, 0.6781, 0], ["Mg", "2a", 0, 0, 0], ["Co", "2c", 0, 0.5, 0.5], ["Co", "8j", 0.0694, 0.2367, 0.5], ["B", "4g", 0.3829, 0.8829, 0]], "relaxed_in": "r²SCAN", "before_relaxation": {"source": "a guess, made by putting other elements into a known structure and scaling its cell", "space_group": "P4/mbm", "cell": {"a": 9.233, "c": 3.012}, "sites": [["Y", "4g", 0.1754, 0.6754, 0], ["Mg", "2a", 0, 0, 0], ["Co", "2c", 0, 0.5, 0.5], ["Co", "8j", 0.0709, 0.2204, 0.5], ["B", "4g", 0.3755, 0.8755, 0]]}}, "values": {"formation_energy_eV_per_atom": -0.165, "energy_above_hull_meV_per_atom": 150, "cohesive_energy_eV_per_atom": 4.76, "band_gap_eV": 0.0, "states_at_fermi_level_per_eV_per_atom": 0.49, "unenhanced_sommerfeld_coefficient_mJ_per_K2_per_mol_of_atoms": 1.15, "density_g_per_cm3": 6.68, "volume_Å3_per_atom": 12.9, "magnetic_order": "ferrimagnetic", "kind_of_order_is_decided_in_this_method": false, "net_moment_μB_per_formula_unit": 0.26, "dimensions_of_bonding": 3, "is_polar": false, "nearest_neighbours_Å": {"Co–B": 2.08, "Y–B": 2.67, "Mg–Co": 2.73}, "neighbours": {"Y": "3 B (1 at 2.67 and 2 at 2.78 Å), 10 Co (2 at 2.77, 4 at 2.83 and 4 at 2.85 Å) and 2 Y at 3.04 Å", "Mg": "8 Co at 2.73 Å and 2 Mg at 3.04 Å", "Co1": "4 B at 2.15 Å, 4 Co at 2.51 Å and 4 Y at 2.77 Å", "Co2": "2 B at 2.08 Å (94° apart), 2 Co at 2.51 and 2.53 Å, 2 Mg at 2.73 Å and 4 Y (2 at 2.83 and 2 at 2.85 Å)", "B": "6 Co (4 at 2.08 and 2 at 2.15 Å) and 3 Y (1 at 2.67 and 2 at 2.78 Å) [BCo₆Y₃ tricapped trigonal prism]"}, "shortest_distances_of_other_pairs_Å": {"Y–Mg": 3.39}, "lowest_mixture_of_other_formulas": [{"formula": "YCo2B2", "space_group": "I4/mmm", "share_of_atoms": 0.5, "formation_energy_eV_per_atom": -0.526, "structure_is_from": "the Materials Project"}, {"formula": "Y3Co8", "space_group": "Im-3m", "share_of_atoms": 0.352, "formation_energy_eV_per_atom": -0.14, "structure_is_by_analogy": true}, {"formula": "Mg", "share_of_atoms": 0.1}, {"formula": "YCo11", "space_group": "I4_1/amd", "share_of_atoms": 0.048, "formation_energy_eV_per_atom": -0.06, "structure_is_from": "our own calculations"}], "energy_above_that_mixture_meV_per_atom": 150}, "notes_on_the_results": {"notes": ["DFT reaches this structure both by itself and after a learned potential has taken the relaxation's first steps. No distortion of lower symmetry was looked for, except any that an order of spins or orbitals brings, so the crystal may be unstable against one.", "The formation energy is relative to hcp Y (ferromagnetic in r²SCAN, unlike the real metal; the moments lower that metal by about 40 meV per Y atom), hcp Mg, ferromagnetic fcc Co (lower in r²SCAN than its usual form) and α-rhombohedral B.", "The magnetic order is undecided, since the lowest states are too close to rank with confidence."]}, "run_times": {"relaxation_and_ground_state": ["The learned potential PET-OMat, first guess at the structure, which DFT may not use (20 atoms): 8 s on 4 vCPUs (Intel Xeon).", "r²SCAN single point, 3 runs (20 atoms): from 12 s (162 k-points, light settings) to 35 s (32 k-points, spin-polarised) on 4 vCPUs (Intel Xeon), summing to 81 s.", "r²SCAN single point, 84 runs (spin-polarised): from 10 s (20 atoms, 162 k-points, light settings) to 3.0 min (40 atoms, 176 k-points) on 16 vCPUs, summing to 65 min.", "r²SCAN relaxation, 6 runs (spin-polarised): from 23 s (20 atoms, 81 k-points, 6 steps) to 4.8 min (40 atoms, 72 k-points, 5 steps) on 16 vCPUs (Intel Xeon), summing to 8.0 min.", "r²SCAN single point, 4 runs (40 atoms, spin-polarised, light settings): from 4.7 min (90 k-points) to 29 min (162 k-points) on 32 vCPUs (Intel Xeon), summing to 53 min.", "r²SCAN single point (40 atoms, 90 k-points, spin-polarised, light settings): 9.7 min on 16 vCPUs (Intel Xeon).", "r²SCAN single point with band energies (20 atoms, 352 k-points, bands at 174 k-points, spin-polarised): 1.7 min on 16 vCPUs (Intel Xeon).", "Together these used 51 vCPU-hours."]}}